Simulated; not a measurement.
{"formula": "TiAl2", "space_group": "I4_1/amd", "property": "barrier to an atom's migration", "of": {"atom": "Al", "mechanism": "vacancy", "path": "the easiest"}, "method": {"name": "r²SCAN in a supercell, on paths from nudged elastic bands in the learned potential PET-MAD", "program": "The DFT code, with UPET 0.3.1 and ASE 3.30 for the paths", "known_error": "For vacancies in eight pure metals in our tests, plain r²SCAN missed measured barriers by 0.12 eV on average."}, "notes": ["The barrier is the least energy, above the lowest form of one isolated vacancy, at which the hops that were found join into an endless path. The energy to make the vacancy, its binding to other defects, and zero-point motion are left out.", "The supercell has 108 atoms and repeats every 11.8 Å, with the crystal's lattice held. The vacancy is neutral, since the crystal is a metal.", "The potential's own figures, the neighbours at the saddle and the size corrections come from structures that the learned potential PET-MAD relaxed and DFT didn't. The potential was trained on r²SCAN.", "For the vacancy and the saddle, DFT's energy is that of a structure which the potential relaxed and DFT didn't, since DFT's forces on it were already small. Only hops between Al's own sites were tried, though in an alloy a path through another element's may be lower.", "Each energy has its own size correction, for the strain between the defect and its periodic copies, which the potential finds in a cell of 216 atoms.", "An element's sites are numbered in the order in which the structure lists them.", "The search follows a limited number of forms and hops, and can miss a lower path.", "Fixed settings of the search for hops, unless a run says otherwise: BFGS relaxes the defect's forms to 0.015 eV/Å or for 150 steps, whichever comes first. Each hop is first relaxed halfway along, in up to 5 of the roomiest ways past the atoms in between. Only hops that may bear on a barrier, and a few more, get a band, by one of those ways. Another way gets one only if its middle lies below that band's top, so a lower way can be missed. A band starts with 5 to 9 images between its ends, and has springs of 1 eV/Å² and the improved tangent. FIRE moves it to 0.3 eV/Å or for 25 steps, and then, with its top image climbing and looser limits for the others, to 0.04 eV/Å or for 80 steps. A band that passes a resting place is split there. A top image that hasn't settled is then moved on its own, by BFGS. A hop is given up if its ends relax to other places, if over 0.12 eV/Å is left on its top image, or if an atom jumps over 2.2 Å between images. In a larger cell BFGS relaxes each form and saddle to 0.01 eV/Å or for 110 steps, with a saddle kept from moving along its unstable mode, or along its band if none is found. It counts as lost there if its fastest atom's distance to one of its 4 nearest neighbours changes by over 0.3 Å. Any band still running 120 minutes into the search is stopped, and so is any relaxation at 180 minutes.", "Fixed settings of the denser bands in PET-MAD: up to 12 hops that still have no saddle, and may decide the easiest path or the barrier that was asked for, get such bands from two starts, and keep the lower. Those have 7 to 35 images between their ends, whatever number the run has set, and springs of 5 eV/Å². FIRE moves them whole for up to 250 steps, and only then do their top images climb, by BFGS. They are given up 220 minutes into the search, and in this potential the search's other two limits on time are 180 minutes longer than usual.", "Fixed settings of DFT's correction of a hop: it takes up to 10 quasi-Newton steps, which start from the potential's force constants and move no atom over 0.2 Å. They end once the next is predicted to change the energy by under 0.02 eV, or 0.06 after the last that is allowed, and that change is added. A saddle whose first forces reach 0.15 eV/Å (rms) is also tested by a step off it, if any step is left."], "values": {"barrier_eV": 1.06, "path_crosses_the_crystal": "in the ab plane", "hops_calculated_in_DFT": [{"between": "Al1 and Al1", "length_Å": 2.79, "direction": "along ⟨110⟩", "saddle_above_the_lowest_form_eV": 1.06}], "neighbours_of_the_moving_atom": {"at_the_limiting_saddle": "4 Al at 2.54 to 2.89 Å and 2 Ti at 2.59 Å", "nearest_other_atom_there": "Al at 3.21 Å", "nearest_Al_there_had_they_not_moved": "2.40 to 2.93 Å", "nearest_Al_when_it_is_on_its_lattice_site": "8 at 2.79 to 2.87 Å"}, "size_correction_in_the_barrier_eV": -0.01, "by_the_learned_potential_alone": {"barrier_eV": 1.03, "energies_along_the_limiting_hop_without_size_correction_eV": [0.01, 0.32, 0.85, 1.04, 0.83, 0.29, 0.0], "limiting_hop_bows_by_Å": 0.2}}, "structure": {"origin_choice": 2, "cell": {"a": 3.95, "c": 24.167}, "sites": [["Ti", "8e", 0, 0.25, 0.2971], ["Al", "8e", 0, 0.25, 0.125], ["Al", "8e", 0, 0.25, 0.7887]], "relaxed_in": "r²SCAN", "starting_structure": "a calculated one from the Materials Project"}, "ground_state": {"method": "r²SCAN", "program": "dft", "energy_above_hull_meV_per_atom": 0, "magnetic_order": "none"}, "notes_on_the_results": {"notes": ["As the potential relaxes it, without DFT, the vacancy is lowest at Al1. It is 0.43 eV higher at Al2.", "On the potential's vacancy and saddle, r²SCAN found forces of 0.06 eV/Å (rms), for which the change from relaxing, under 0.02 eV, was only estimated.", "Of 9 candidate hops, the potential has a finished band for 4. The search dropped 3 of the 9 beforehand, for lying over about 5 eV halfway or for sliding to another resting place. With no correction for the cell's size, it has the limiting hop's top at 1.04 eV. The lowest hops that this calculation left to the potential are one from Al2 to Al2, of 2.72 Å in the ac plane, with its top at 1.30 eV; one from Al1 to Al2, of 2.87 Å in the bc plane, at 1.61 eV; another from Al1 to Al2, of 2.87 Å in the bc plane, at 1.63 eV. Those with no finished band include one from Al1 to Al1, of 3.95 Å along a, whose roughly relaxed middle lies at 2.86 eV.", "Joining hops into one network in all three directions takes 1.65 eV, by a calculation that rests partly on structures which only the potential relaxed.", "In the supercell the potential has 1.04 eV for the saddle that limits its own easiest path, and on the same structures, with no atom moved, a second potential, PET-OMat, has 1.08 eV."]}, "run_times": {"this_property": ["The learned potential PET-MAD, relaxations and nudged elastic bands for a vacancy's hops, then single points of the smaller cell in PET-OMat (107 atoms, at least 4 paths, minima and saddles relaxed again with 215 atoms): 3.0 min on 16 vCPUs (Intel Xeon).", "The learned potential PET-MAD, finite-difference Hessian to precondition DFT's steps, 2 runs (107 atoms): 2.0 min each on 4 vCPUs (AMD EPYC).", "r²SCAN single point, 2 runs (107 atoms, 32 k-points): 89 s to 1.8 min each on 16 vCPUs (Intel Xeon).", "Together these used 1.9 vCPU-hours."]}}